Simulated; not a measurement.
{"formula": "LaCuAu4Ga2", "space_group": "R-3m", "property": "relaxed structure and formation energy", "method": {"name": "r²SCAN", "program": "our DFT code", "known_error": "On alloys and other crystals with few anions or none in our tests, it missed measured formation enthalpies by 0.05 eV per atom and volumes by 1.5% on average. Its competing phases and elements may have used any of our builds. Put on one zero, their energies agreed within 0.13 meV per atom in nine of ten, but about one magnetic run in fifty ended in another state."}, "notes": ["A learned potential took the relaxation's first steps, and DFT finished it. No distortion of lower symmetry was looked for, except any that an order of spins or orbitals brings, so the crystal may be unstable against one.", "The values with spin–orbit coupling rest on a further run, with no atom moved. All the others leave it out. In our tests on six compounds, our DFT code and VASP differed by 0.01 eV per atom on average in the coupling's effect on the formation energy.", "The hull is built from a list of measured and predicted phases of these elements, in the same method. Most of those were relaxed by a learned potential and then loosely by DFT, which in a few left the potential's cell as it was.", "In our tests the cohesive energies of 22 transition metals missed by 0.4 eV per atom on average, and a compound carries its elements' errors in proportion.", "The states at the Fermi level are averaged over about 0.1 eV.", "A label such as Au1 counts that element's sites, in the structure's order.", "The formation energy is relative to double hcp La, fcc Cu, fcc Au and α-Ga.", "Our list of phases has no other structure of this formula, so none was compared."], "values": {"formation_energy_eV_per_atom": -0.438, "energy_above_hull_meV_per_atom": 70, "cohesive_energy_eV_per_atom": 3.84, "band_gap_eV": 0.0, "states_at_fermi_level_per_eV_per_atom": 0.34, "unenhanced_sommerfeld_coefficient_mJ_per_K2_per_mol_of_atoms": 0.81, "density_g_per_cm3": 12.29, "volume_Å3_per_atom": 19.08, "magnetic_order": "none", "formation_energy_with_spin_orbit_eV_per_atom": -0.45, "band_gap_with_spin_orbit_eV": 0.0, "states_at_fermi_level_with_spin_orbit_per_eV_per_atom": 0.35, "dimensions_of_bonding": 3, "is_polar": false, "nearest_neighbours_Å": {"Au–Ga": 2.64, "Cu–Au": 2.66, "La–Au": 3.15}, "neighbours": {"La": "6 Au at 3.15 Å and 6 Ga at 3.58 Å", "Cu": "8 Au (2 at 2.66 and 6 at 2.68 Å) [cube]", "Au1": "3 Cu at 2.68 Å, 4 Ga (1 at 2.79 and 3 at 2.82 Å) and 6 Au (3 at 3.02 and 3 at 3.16 Å)", "Au2": "3 Ga at 2.64 Å, 1 Cu at 2.66 Å, 3 La at 3.15 Å and 3 Au at 3.16 Å", "Ga": "7 Au (3 at 2.64, 1 at 2.79 and 3 at 2.82 Å), 3 Cu at 3.24 Å and 3 La at 3.58 Å"}, "lowest_mixture_of_other_formulas": [{"formula": "LaAu3Ga3", "space_group": "Pmmn", "share_of_atoms": 0.583, "formation_energy_eV_per_atom": -0.613, "structure_is_by_analogy": true}, {"formula": "LaCu4Au8", "space_group": "I4/mmm", "share_of_atoms": 0.243, "formation_energy_eV_per_atom": -0.298, "structure_is_from": "Alexandria"}, {"formula": "La14Au51", "space_group": "P-6", "share_of_atoms": 0.107, "formation_energy_eV_per_atom": -0.712, "structure_is_from": "the Materials Project"}, {"formula": "Cu3Au", "space_group": "Pm-3m", "share_of_atoms": 0.067, "formation_energy_eV_per_atom": -0.041, "structure_is_from": "the Materials Project"}], "energy_above_that_mixture_meV_per_atom": 70}, "structure": {"cell": {"a": 4.425, "c": 26.998}, "sites": [["La", "3a", 0, 0, 0], ["Cu", "3b", 0, 0, 0.5], ["Au", "6c", 0, 0, 0.137], ["Au", "6c", 0, 0, 0.4016], ["Ga", "6c", 0, 0, 0.2404]], "relaxed_in": "r²SCAN", "before_relaxation": {"source": "a calculated one from the Alexandria database", "space_group": "R-3m", "cell": {"a": 4.499, "c": 26.855}, "sites": [["La", "3a", 0, 0, 0], ["Cu", "3b", 0, 0, 0.5], ["Au", "6c", 0, 0, 0.1362], ["Au", "6c", 0, 0, 0.4], ["Ga", "6c", 0, 0, 0.2418]]}}, "notes_on_the_results": {"notes": ["No lower state came from starting with parallel spins."]}, "run_times": {"relaxation_and_ground_state": ["The learned potential PET-MAD, first guess at the structure, which DFT may not use (8 atoms): 10 s on 4 vCPUs (AMD EPYC).", "Our DFT code, r²SCAN single point, 5 runs (8 atoms): from 8 s (64 k-points, spin-polarised) to 21 s (722 k-points) on 4 vCPUs (Intel Xeon), summing to 69 s.", "Our DFT code, r²SCAN relaxation (8 atoms, 338 k-points, 5 steps): 9 s on 16 vCPUs (Intel Xeon).", "Our DFT code, r²SCAN single point with band energies (8 atoms, 392 k-points, bands at 156 k-points): 9 s on 16 vCPUs (Intel Xeon).", "Our DFT code, r²SCAN single point with density of states (8 atoms, 196 k-points, 1,568-point k-mesh for the density of states): 11 s on 16 vCPUs (Intel Xeon).", "Our DFT code, r²SCAN+SOC single point with density of states (8 atoms, 196 k-points, 1,568-point k-mesh for the density of states): 36 s on 16 vCPUs (Intel Xeon).", "Together these used 23 vCPU-minutes."]}}